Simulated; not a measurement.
{"formula": "Ba2Pd2Ga3", "space_group": "C2/m", "property": "surface energy and work function", "of": {"face": "(2 0 -1)", "termination": "Ba, with Ga at 2.17 Å beneath it as cut"}, "method": {"name": "r²SCAN on a slab", "program": "dft", "known_error": "In our r²SCAN tests, work functions were 0.2 eV too low on average and up to 0.7 (37 faces of 16 crystals), and five elements' mean surface energies within 21% of measurement; compounds' are untested."}, "notes": ["The surface stress is rough: in our test on one face of a metal, it went from 0.8 to 1.9 N/m with the mesh and the thickness.", "The cut parts a slightly buckled plane of atoms, and a face that ends in the whole plane can have very different values.", "The slab is bare and stoichiometric. A learned potential (PET-OMat) chose its cut and starting positions, from which r²SCAN relaxed it. A reconstruction may have been missed, and no other thickness was tried."], "values": {"surface_energy_J_per_m2": 0.68, "work_function_eV": 2.01, "tensile_surface_stress_averaged_over_directions_N_per_m": 0.6, "outer_atoms_move_out_from_slab_middle_A": {"Ba": -0.32}}, "structure": {"cell": {"a": 11.948, "b": 4.177, "c": 7.938, "beta": 122.38}, "sites": [["Ba", "4i", 0.3676, 0, 0.2454], ["Pd", "4i", 0.3763, 0, 0.7973], ["Ga", "2a", 0, 0, 0], ["Ga", "4i", 0.1602, 0, 0.4351]], "relaxed_in": "r²SCAN", "starting_structure": "a calculated one from the Alexandria database", "slab": {"atoms": 21, "thickness_A": 17.4, "surface_cell": {"a": 4.18, "b": 7.23, "gamma": 73.2}}}, "ground_state": {"method": "r²SCAN", "program": "dft", "energy_above_hull_meV_per_atom": 51, "magnetic_order": "none"}, "notes_on_the_results": {"notes": ["The cut breaks 27.7 Ba–Ga (3.64 to 3.74 Å), 13.8 Ba–Pd (3.25 to 3.61 Å) and 10.4 Ba–Ba (3.56 to 3.96 Å) bonds per nm², for the two new faces together."]}, "run_times": {"this_property": ["The learned potential PET-OMat, first guess at the structure, which DFT may not use (7 atoms): 12 s on 4 vCPUs (AMD EPYC).", "The learned potential PET-OMat, screening and relaxations of candidate slabs, 3 runs (at most 112 atoms): from 30 s (1 face) to 2.8 min (14 faces) on 16 vCPUs, summing to 3.9 min.", "r²SCAN relaxation in a fixed cell, 5 runs (cell with vacuum): from 30 s (14 atoms, 81 k-points, 4 steps) to 2.3 min (42 atoms, 25 k-points, 6 steps) on 16 vCPUs (Intel Xeon), summing to 6.1 min.", "r²SCAN single point, 10 runs: from 24 s (7 atoms, 1,183 k-points) to 2.9 min (28 atoms, 63 k-points, cell with vacuum) on 16 vCPUs, summing to 12 min.", "Together these used 5.9 vCPU-hours.", "These runs were for 5 cuts of its faces together."]}}